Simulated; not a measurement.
{"step": "AlH(CH3)* → AlH* + CH3*", "face": "Al₃Ta(110)", "about": "Part of a network of reactions for the thermal atomic layer deposition of Al3Ta on itself. The slab was cut from the crystal at rev-vdW-DF2's lattice (a = 3.846, c = 8.550 Å), and is 8.1 Å thick, with its lowest 57% of atoms held and Al outermost. In rev-vdW-DF2 it had the lowest surface energy of 23 endings of 9 low-index faces that aren't polar, each in its smallest cell, at chemical potentials midway between those of the film's equilibria with its two neighbouring solids. In rev-vdW-DF2's tests of this slab with Cl, CO and an adatom, a finer k-mesh than the energies' moved an energy of adsorption by up to 0.01 eV (0.7%), a wider cell (where the site was the same) by 0.01 eV (0.6%), and more held layers by 0.04 eV (2.3%), where the percentages are of those energies' mean size.", "method": "Plane-wave PAW DFT in our DFT code. rev-vdW-DF2 made the structures and vibrations, from starts that learned potentials proposed, and r²SCAN+rVV10, optB88-vdW and RPBE are single points on those structures. optB88-vdW is close kin to rev-vdW-DF2, so their agreement shows little, and RPBE has no dispersion, so it binds large fragments too weakly. A star marks what is adsorbed. Each fragment is alone in its cell on a clean face, where a film that grows is crowded and rough. Energies are electronic, with no zero-point energy unless they say so. The slab is Al66Ta18, with its lowest 48 atoms held, in a cell of 1.40 nm² by 25 Å, with a dipole correction. Its k-mesh is 2×2 shifted for structures and 3×3 for energies, which are extrapolated from a Gaussian smearing of 0.2 eV. Each energy had a search for lower electronic states. rev-vdW-DF2's also tested for a magnet, and the other methods have spin only where it found one. Wavenumbers are with the slab held still, so by the reduced mass the stretch of a bond to one of its atoms is too low, by up to about half where that atom is much the lighter. Reactants and products are each at their lowest found, and apart, from runs that aren't among those timed here. Atoms count as bonded within 1.22 times the sum of their covalent radii plus 0.1 Å, and hollows of different stacking aren't told apart.", "search": "The learned potential PET-MAD began 18 scans and 40 guesses with the bonds half made, and refined the lowest, which it also tried at 24 other places. Another learned potential climbed from 32 copies of the lowest tops. DFT tried 2 of the lowest paths, and a lower one may exist. Moves between sites and conformers are taken to be faster than the step. One calculator jumped between all these structures, which is the likely cause of any warning on its trajectory's energy.", "known_errors": ["Against 15 barriers of small molecules on Ru, Rh, Ir and NiAl, derived from measurements (three are those of functionals that match molecular beams, one of them RPBE), the mean absolute error was 0.41 eV (46% of the mean size) in rev-vdW-DF2, 0.50 (55%) in r²SCAN+rVV10, 0.35 (39%) in optB88-vdW and 0.16 (18%) in RPBE. On average rev-vdW-DF2 put the 7 from the gas 0.56 eV (77%) too low, the 5 splittings on the surface 0.29 eV (31%) too low and the 3 recombinations 0.28 eV (22%) too high. In rev-vdW-DF2, 29 differences between them of over 0.2 eV (0.87 on average) were 58% off, and 86% had the right sign. So rev-vdW-DF2 missed our pass mark (0.2 eV and 25%, with differences under 50% off and 85% right in sign). RPBE met it. Trends between faces are barely tested. No measured case had a halogen, a precursor or a large ligand, or was on Mo or a silicide.", "In all 26 whole reactions that were checked against tabulated enthalpies (of metal halides, carbonyls and RuO₄), all four methods put the way from the gaseous precursor to the film too far uphill, by a mean 1.6 to 1.9 eV a molecule (47% to 57% of the mean size). Their spread doesn't show this error, and how it's shared among the steps is unknown.", "A random 162 steps were searched again on PET-MAD alone, about three times as hard and from another seed. In rev-vdW-DF2 its top was over 0.1 eV lower (about 14% of a typical barrier) in 24, and that much higher in 11. Only 10 of the lower ones were converged saddles that lead to the products, and those were at most 0.5 eV lower.", "As a test of the program alone, VASP made r²SCAN+rVV10 single points on the same structures for 1099 steps of smaller fragments without spin. Its barriers differed from our DFT code's by a mean 0.004 eV (0.6% of their mean size), and by at most 0.03."], "outcome": "The top is a saddle that was converged on DFT's forces, with a negative curvature along its mode. DFT relaxations from its two sides gave the structures before and after it. Those could stop at 0.05 eV/Å, so either may be a shelf and no true minimum.", "top_above_the_reactants_eV": {"rev-vdW-DF2": 0.78, "r²SCAN+rVV10": 0.9, "optB88-vdW": 0.8, "RPBE": 0.9, "range": "0.12 eV, 14% of their mean size (0.12 eV without RPBE)"}, "reaction_energy_eV": {"rev-vdW-DF2": 0.71, "r²SCAN+rVV10": 0.95, "optB88-vdW": 0.68, "RPBE": 0.72, "range": "0.27 eV, 35% of their mean size (0.27 eV without RPBE)", "signs": "agree"}, "rates": {"about": "By transition-state theory, at kT/h over the highest in free energy of the top and the two sides, with no tunnelling, diffusion or count of equivalent paths. Where two fragments meet, a constant is per site, and is to be multiplied by both coverages. The adsorbate's atoms vibrate harmonically on a rigid slab, with imaginary modes and those under 50 cm⁻¹ raised to that, which understates the entropy of what is loosely bound.", "°C": [200, 300, 400], "forward": {"rev-vdW-DF2_zero_point_change_to_the_top_eV": -0.04, "rev-vdW-DF2_prefactor_over_the_top_at_300_°C_per_s": "1.2e+12", "log10_rate_constant_per_s": {"rev-vdW-DF2": [4.2, 5.6, 6.5], "r²SCAN+rVV10": [2.9, 4.5, 5.7], "optB88-vdW": [4.0, 5.4, 6.4], "RPBE": [2.9, 4.5, 5.6], "range": [1.3, 1.1, 0.9], "range_without_RPBE": [1.3, 1.1, 0.8]}}, "backward": {"rev-vdW-DF2_zero_point_change_to_the_top_eV": 0.0, "rev-vdW-DF2_prefactor_over_the_top_at_300_°C_per_s": "5.7e+11", "log10_rate_constant_per_s": {"rev-vdW-DF2": [11.0, 11.1, 11.2], "r²SCAN+rVV10": [12.3, 12.2, 12.1], "optB88-vdW": [10.5, 10.7, 10.8], "RPBE": [9.8, 10.1, 10.4], "range": [2.5, 2.1, 1.7], "range_without_RPBE": [1.8, 1.5, 1.3]}}}, "in_rev-vdW-DF2": {"apart": {"AlH(CH3)*": "Al to 3 Al and 1 Ta; H to 1 Al", "AlH*": "Al to 5 Al; H to 1 Al", "CH3*": "C to 1 Al"}, "along_the_path": {"before": {"eV_against_the_top_on_the_structures_mesh": -0.8, "parting_Al1–C2_Å": 1.97, "bonded": "Al to 3 Al and 1 Ta; H to 1 Al"}, "top": {"eV_against_the_top_on_the_structures_mesh": 0.0, "parting_Al1–C2_Å": 2.61, "bonded": "Al to 4 Al and 1 Ta; C to 1 Al; H to 1 Al"}, "after": {"eV_against_the_top_on_the_structures_mesh": -0.05, "parting_Al1–C2_Å": 3.3, "bonded": "Al to 3 Al and 1 Ta; C to 1 Al; H to 1 Al"}}, "at_the_top": {"bonds_to_the_slab_Å": {"Al1–Al(s)": [2.62, 2.78, 2.83, 3.17], "Al1–Ta(s)": [2.68], "C2–Al(s)": [2.08], "H6–Al(s)": [1.85]}, "own_bonds_Å": {"C2–H3": 1.11, "C2–H4": 1.1, "C2–H5": 1.1, "Al1–H6": 1.74}, "bader_charge_e": -0.87, "bader_charges_e": {"Al1": 0.75, "C2": -0.74, "H3": -0.07, "H4": -0.0, "H5": 0.02, "H6": -0.83}, "work_function_eV": {"clean": 4.01, "with_it": 4.06}, "d_band_centre_of_the_bonded_atoms_when_clean_eV": 0.47, "largest_move_of_a_slab_atom_Å": 0.25, "wavenumbers_cm-1": "73i 87 123 157 206 247 401 538 559 611 873 1198 1321 1356 1388 2808 2930 2996", "structure_Å": "Al1 0.00 0.00 1.32; C2 -1.81 -1.61 2.29; H3 -1.08 -1.06 2.93; H4 -2.78 -1.15 2.51; H5 -1.79 -2.63 2.72; H6 1.06 -1.31 1.75; Ta(s) -0.38 0.13 -1.33; Al(s) 1.06 -2.04 0.05; Al(s) -1.75 2.28 -0.03; Al(s) -1.74 -1.96 0.25; Al(s) 1.00 2.29 0.09"}}, "notes": ["In r²SCAN+rVV10 the top lies below the reactants or the products, so the barrier is only the rise to the higher of those."], "run_times": ["a search for a fragment's poses with the learned potential PET-MAD (90 atoms): 188 s on 16 vCPUs (AMD EPYC).", "a search for a step's saddles with the learned potential PET-MAD (90 atoms): 848 s on 16 vCPUs (AMD EPYC).", "rev-vdW-DF2 search for a saddle and its ends in our DFT code, with the learned potential PET-MAD choosing the steps, 2 runs (90 atoms): 80 to 1,032 s each on 16 vCPUs (AMD EPYC).", "rev-vdW-DF2 relaxation of a slab in our DFT code (84 atoms): 35 s on 16 vCPUs (AMD EPYC).", "rev-vdW-DF2 single point on a slab in our DFT code, with a search for lower electronic states, 3 runs (84 to 90 atoms): 18 to 262 s each on 16 vCPUs (AMD EPYC).", "r²SCAN+rVV10 single point on a slab in our DFT code, with a search for lower electronic states, 2 runs (84 to 90 atoms): 126 to 134 s each on 16 vCPUs (AMD EPYC).", "optB88-vdW single point on a slab in our DFT code, with a search for lower electronic states, 2 runs (84 to 90 atoms): 29 to 467 s each on 16 vCPUs (AMD EPYC, Intel Xeon).", "RPBE single point on a slab in our DFT code, with a search for lower electronic states, 2 runs (84 to 90 atoms): 28 to 39 s each on 16 vCPUs (AMD EPYC).", "searches for saddles and their ends with a learned potential, and not DFT (90 atoms): 26 s on one shared H100.", "rev-vdW-DF2 force constants of an adsorbate by finite differences in our DFT code (90 atoms): 758 s on 16 vCPUs (Intel Xeon)."]}